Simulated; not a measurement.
{"formula": "Rb2Li14Pb3O14", "space_group": "Immm", "property": "relaxed structure and formation energy", "method": {"name": "r²SCAN", "program": "dft", "known_error": "On oxides and halides in our tests, it missed measured formation enthalpies by 0.07 eV per atom and volumes by 1% on average. Its competing phases and elements may have used one too. Put on one zero, their energies agreed within 0.13 meV per atom in nine of ten, but about one magnetic run in fifty ended in another state."}, "notes": ["A learned potential took the relaxation's first steps, and DFT finished it. No distortion of lower symmetry was looked for, except any that an order of spins or orbitals brings, so the crystal may be unstable against one.", "The values with spin–orbit coupling rest on a further run, with no atom moved. All the others leave it out. In our tests on four compounds of Pb, formation energies lay 0.12 eV per atom below measured enthalpies on average without the coupling, and 0.03 below with it.", "The hull is built from a list of measured and predicted phases of these elements, in the same method. Most of those were relaxed by a learned potential and then loosely by DFT, which in a few left the potential's cell as it was.", "Without spin–orbit coupling, which lowers free atoms of Tl, Pb, Bi and Po, the cohesive energy is too high.", "A label such as Li1 counts that element's sites, in the structure's order.", "The formation energy is relative to bcc Rb, bcc Li, fcc Pb and O₂ molecules.", "Our list of phases has no other structure of this formula, so none was compared.", "The gap in r²SCAN is typically 20 to 30% too narrow, by our tests."], "values": {"formation_energy_eV_per_atom": -1.764, "energy_above_hull_meV_per_atom": 0, "cohesive_energy_eV_per_atom": 3.94, "band_gap_eV": 2.55, "gap_is_direct": false, "least_direct_gap_eV": 2.69, "density_g_per_cm3": 4.98, "volume_Å3_per_atom": 11.25, "magnetic_order": "none", "formation_energy_with_spin_orbit_eV_per_atom": -1.742, "band_gap_with_spin_orbit_eV": 2.57, "least_direct_gap_with_spin_orbit_eV": 2.71, "dimensions_of_bonding": 3, "is_polar": false, "nearest_neighbours_Å": {"Li–O": 1.89, "Pb–O": 2.14, "Rb–O": 3.09}, "neighbours": {"Rb": "10 O (4 at 3.09, 2 at 3.21 and 4 at 3.43 Å), 6 Li (4 at 3.25 and 2 at 3.34 Å) and 1 Rb at 3.39 Å [2 more O at 4.00 Å]", "Li1 and Li2": "4 O at 1.89 to 2.10 Å [LiO₄ tetrahedron, uneven bonds, angles 100 to 121°]", "Li3": "4 O at 1.93 to 2.13 Å [LiO₄, with angles of 96 to 141°]", "Pb1": "6 O (2 at 2.15 and 4 at 2.21 Å) [PbO₆ octahedron, angles 85 to 95°]", "Pb2": "6 O (2 at 2.14, 2 at 2.15 and 2 at 2.38 Å)", "O1": "6 Li (2 at 1.95 and 4 at 2.13 Å) and 1 Pb at 2.15 Å", "O2": "3 Li (1 at 1.89 and 2 at 2.00 Å), 2 Pb at 2.21 and 2.38 Å and 2 Rb at 3.43 Å", "O3": "4 Li (3 at 1.93 and 1 at 2.10 Å), 1 Pb at 2.15 Å and 2 Rb at 3.09 Å", "O4": "4 Li (2 at 1.92 and 2 at 1.94 Å), 1 Pb at 2.14 Å and 1 Rb at 3.21 Å"}, "shortest_distances_of_other_pairs_Å": {"Li–Li": 2.31, "Li–Pb": 2.87, "Pb–Pb": 3.49, "Rb–Pb": 3.51}, "lowest_mixture_of_other_formulas": [{"formula": "Li8PbO6", "space_group": "R-3", "share_of_atoms": 0.455, "formation_energy_eV_per_atom": -1.846, "structure_is_from": "the Materials Project"}, {"formula": "Li4PbO4", "space_group": "Cmcm", "share_of_atoms": 0.273, "formation_energy_eV_per_atom": -1.742, "structure_is_from": "the Materials Project"}, {"formula": "Rb2Li2PbO4", "space_group": "C2/m", "share_of_atoms": 0.273, "formation_energy_eV_per_atom": -1.574, "structure_is_from": "Alexandria"}], "energy_above_that_mixture_meV_per_atom": -20}, "structure": {"cell": {"a": 7.27, "b": 7.958, "c": 12.837}, "sites": [["Rb", "4e", 0.2671, 0, 0], ["Li", "4g", 0, 0.3421, 0], ["Li", "8l", 0, 0.3547, 0.2688], ["Li", "16o", 0.2273, 0.344, 0.1345], ["Pb", "2c", 0.5, 0.5, 0], ["Pb", "4i", 0, 0, 0.228], ["O", "4f", 0.2048, 0.5, 0], ["O", "8l", 0, 0.187, 0.3728], ["O", "8l", 0, 0.2184, 0.1289], ["O", "8m", 0.2915, 0, 0.2497]], "relaxed_in": "r²SCAN", "before_relaxation": {"source": "a calculated one from the Materials Project", "space_group": "Immm", "cell": {"a": 7.384, "b": 8.099, "c": 13.048}, "sites": [["Rb", "4e", 0.2654, 0, 0], ["Li", "4g", 0, 0.342, 0], ["Li", "8l", 0, 0.3543, 0.2696], ["Li", "16o", 0.2283, 0.3436, 0.1349], ["Pb", "2c", 0.5, 0.5, 0], ["Pb", "4i", 0, 0, 0.2284], ["O", "4f", 0.2051, 0.5, 0], ["O", "8l", 0, 0.1867, 0.3729], ["O", "8l", 0, 0.2181, 0.1293], ["O", "8m", 0.2917, 0, 0.2491]]}}, "notes_on_the_results": {"notes": ["Through its 4 O, Li1 shares edges with 5 Li, and corners with 6 Li (Li–O–Li 116 to 118°) and 4 Pb. Through its 4 O, Li2 shares edges with 3 Li and 1 Pb, and corners with 5 Li (Li–O–Li 93 to 122°) and 3 Pb. Through its 4 O, Li3 shares edges with 3 Li and 2 Pb, and corners with 7 Li (Li–O–Li 93 to 171°) and 1 Pb. Through its 6 O, Pb1 shares edges with 8 Li and 2 Pb, and corners with 8 Li. Through its 6 O, Pb2 shares edges with 6 Li and 1 Pb, and corners with 10 Li. That count leaves out Rb.", "The relaxed crystal is itself among the listed phases, one from the Materials Project, and the Materials Project or the COD lists a sample in its space group.", "No moments survive from a start with parallel spins.", "The band gap is indirect, from the zone-boundary point k = (0.5, 0.5, 0.5) to Γ. The least direct gap lies at Γ. Here k is in the reciprocal axes of the conventional cell."]}, "run_times": {"relaxation_and_ground_state": ["The learned potential PET-MAD, first guess at the structure, which DFT may not use (33 atoms): 14 s on 4 vCPUs (AMD EPYC).", "r²SCAN single point, 2 runs (33 atoms): 9 s (16 k-points) and 25 s (32 k-points, spin-polarised) on 4 vCPUs (AMD EPYC).", "r²SCAN single point (33 atoms, 5×5×5 k-mesh): 9 s on 16 vCPUs (AMD EPYC).", "r²SCAN relaxation (33 atoms, 32 k-points, 5 steps): 10 s on 16 vCPUs (AMD EPYC).", "r²SCAN single point with band energies (33 atoms, 32 k-points, bands at 46 k-points): 11 s on 16 vCPUs (AMD EPYC).", "r²SCAN single point with band energies (33 atoms, 32 k-points, bands at 8 k-points): 15 s on 4 vCPUs (AMD EPYC).", "r²SCAN+SOC single point with band energies (33 atoms, 16 k-points, bands at 11 k-points): 16 s on 16 vCPUs (AMD EPYC).", "Together these used 16 vCPU-minutes."]}}